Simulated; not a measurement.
{"formula": "Sr7H12Br2", "space_group": "P-6", "property": "piezoelectric response", "method": {"name": "r²SCAN, from the Berry phases and stresses of strained cells, the Born charges and the vibrations at Γ, at 0 K", "program": "dft", "known_error": "In our tests of r²SCAN on three crystals like wurtzite, d₃₃ was 2 to 20% from the measured one, and a soft crystal's coefficients, or those whose electrons' and atoms' parts largely cancel, can be much further off."}, "notes": ["The H nuclei's zero-point motion is left out, and can change the response greatly where a hydrogen bond is short or a group of atoms turns easily.", "The coefficients are the independent ones of one domain, in Voigt's notation, with x along a and y in the plane of a and b. e is for a held strain, and d for a free crystal. Both change sign in the inverted crystal.", "The remaining notes are on the crystal's structure and ground state.", "The gap in r²SCAN is typically 20 to 30% too narrow, by our tests."], "structure": {"cell": {"a": 10.047, "c": 4.003}, "sites": [["Sr", "1a", 0, 0, 0], ["Sr", "3j", 0.4079, 0.1001, 0], ["Sr", "3k", 0.1098, 0.7169, 0.5], ["H", "3j", 0.121, 0.2746, 0], ["H", "3j", 0.4236, 0.3622, 0], ["H", "3k", 0.0501, 0.4396, 0.5], ["H", "3k", 0.2135, 0.1088, 0.5], ["Br", "1c", "1/3", "2/3", 0], ["Br", "1f", "2/3", "1/3", 0.5]], "relaxed_in": "r²SCAN", "starting_structure": "a calculated one from the Materials Project"}, "values": {"largest_longitudinal_e_C_per_m2": 0.12, "largest_longitudinal_d_pC_per_N": 2.3, "largest_shear_d_pC_per_N": 4.6, "size_of_hydrostatic_d_pC_per_N": 0.0, "largest_longitudinal_g_mV_m_per_N": 26.9, "largest_thickness_coupling_k2_percent": 0.2, "largest_shear_thickness_coupling_k2_percent": 0.6, "largest_clamped_film_e31f_C_per_m2": 0.15, "largest_harvesting_figure_GPa": 0.27, "e_C_per_m2": {"e11": 0.1, "e22": 0.07}, "d_pC_per_N": {"d11": 1.9, "d22": 1.4}, "elastic_constants_GPa": {"C11": 71.8, "C12": 20.3, "C13": 21.7, "C33": 81.3, "C44": 30.8}}, "ground_state": {"method": "r²SCAN", "program": "dft", "energy_above_hull_meV_per_atom": 0, "magnetic_order": "none"}, "notes_on_the_results": {"notes": ["The longitudinal e is largest in size along (x, y, z) = (0.67, 0.74, 0.00), at −0.12 C/m². Of that, 0.00 comes from the electrons with the atoms held, and −0.12 from the atoms' shifts.", "A plate's most nearly longitudinal thickness vibration has a coupling k² of up to 0.2%, with the plate's normal along (x, y, z) = (0.67, 0.74, 0.00). Along it, the static permittivity with the cell held is 9.6, and the stiffness against stretching is 72 GPa. A shear thickness vibration's k² is up to 0.6%, with the normal along (x, y, z) = (0.21, 0.98, 0.00). Its motion is along (x, y, z) = (0.98, −0.21, 0.00), with an e of 0.12 C/m² in size and a stiffness at zero field of 25.8 GPa. The static permittivity along that normal is 9.6.", "In a film that its substrate holds in the plane, the transverse coefficient e₃₁,f, which is the charge on its faces for a stretch in the plane, is up to 0.15 C/m² in size, with the film's normal along (x, y, z) = (0.67, 0.74, 0.00). With that normal, e₃₁,f is +0.15 C/m² for a stretch along (x, y, z) = (0.74, −0.67, 0.00), against +0.04 for one across that. Of the +0.15, 0.00 comes from the electrons with the atoms held, and +0.15 from the atoms' shifts. The harvesting figure e₃₁,f²/ε is up to 0.27 GPa, with the normal along (x, y, z) = (0.67, 0.74, 0.00), where the film's relative permittivity is 9.7.", "In size, the largest longitudinal d is 2.3 pC/N, along (x, y, z) = (0.67, 0.74, 0.00). The largest voltage coefficient g of a plate with electrodes on its faces, which is d over the free crystal's permittivity, both along its normal, is 26.9 mV m/N, along (x, y, z) = (0.67, 0.74, 0.00). The largest shear coefficient of any cut is 4.6 pC/N in size, with the field along (x, y, z) = (0.21, 0.98, 0.00), and the shear in a plane that contains the field. The crystal isn't polar, so an equal pressure on all sides gives no polarisation."]}, "run_times": {"this_property": ["r²SCAN DFPT Γ-point phonons, permittivity and Born charges with their ground state (21 atoms, 54 k-points, further k-points of its own for the field's response): 44 s on 16 vCPUs (AMD EPYC).", "r²SCAN single point with Berry-phase polarisation, 3 runs (21 atoms, 54 k-points): 11 to 13 s each on 4 vCPUs (AMD EPYC), summing to 35 s.", "r²SCAN single point with Berry-phase polarisation, 2 runs (21 atoms, 54 k-points): 10 to 11 s each on 16 vCPUs (AMD EPYC).", "Together these used 20 vCPU-minutes."]}}